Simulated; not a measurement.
{"formula": "Cs2NaLi3As2", "space_group": "Pm", "property": "relaxed structure and formation energy", "method": {"name": "r²SCAN+rVV10", "program": "dft"}, "notes": ["A learned potential took the relaxation's first steps, and DFT finished it. No distortion of lower symmetry was looked for, except any that an order of spins or orbitals brings, so the crystal may be unstable against one.", "The hull is built from a list of measured and predicted phases of these elements, in the same method. Most of those were relaxed by a learned potential and then loosely by DFT, which in a few left the potential's cell as it was.", "A label such as Cs1 counts that element's sites, in the structure's order.", "The formation energy is relative to bcc Cs, bcc Na, bcc Li and grey As.", "Our list of phases has no other structure of this formula, so none was compared."], "caution": "Some of these results are doubtful; see the notes after them.", "structure": {"cell": {"a": 6.803, "b": 4.612, "c": 7.158, "beta": 91.1}, "sites": [["Cs", "1a", 0, 0, 0], ["Cs", "1b", 0.1928, 0.5, 0.4687], ["Na", "1a", 0.4798, 0, 0.7888], ["Li", "1a", 0.5384, 0, 0.1858], ["Li", "1b", 0.6843, 0.5, 0.3201], ["Li", "1b", 0.6988, 0.5, 0.6922], ["As", "1a", 0.7557, 0, 0.4941], ["As", "1b", 0.4801, 0.5, 0.0139]], "relaxed_in": "r²SCAN+rVV10", "before_relaxation": {"source": "a calculated one from the Open Quantum Materials Database", "space_group": "Pm", "cell": {"a": 6.907, "b": 4.642, "c": 7.115, "beta": 90.28}, "sites": [["Cs", "1a", 0, 0, 0], ["Cs", "1b", 0.1908, 0.5, 0.4763], ["Na", "1a", 0.4853, 0, 0.7902], ["Li", "1a", 0.5354, 0, 0.1916], ["Li", "1b", 0.6853, 0.5, 0.318], ["Li", "1b", 0.6969, 0.5, 0.6933], ["As", "1a", 0.7622, 0, 0.4922], ["As", "1b", 0.4739, 0.5, 0.018]]}}, "values": {"formation_energy_eV_per_atom": -0.643, "energy_above_hull_meV_per_atom": 28, "cohesive_energy_eV_per_atom": 2.35, "band_gap_eV": 0.96, "gap_is_direct": true, "least_direct_gap_eV": 0.96, "density_g_per_cm3": 3.4, "volume_Å3_per_atom": 28.07, "magnetic_order": "none", "dimensions_of_bonding": 3, "is_polar": true, "nearest_neighbours_Å": {"Li–As": 2.57, "Li–Li": 2.66, "Na–As": 2.81, "Cs–Li": 3.43}, "neighbours": {"Cs1": "6 Li at 3.43 to 3.92 Å, 2 Na at 3.62 and 3.82 Å, 6 As at 3.94 to 4.22 Å and 2 Cs at 4.26 Å", "Cs2": "6 Li at 3.53 to 3.89 Å, 2 Na at 3.77 Å, 3 As (2 at 3.77 and 1 at 3.83 Å) and 2 Cs at 4.26 Å [1 more As at 4.33 Å]", "Na": "3 As (2 at 2.81 and 1 at 2.85 Å), 3 Li (2 at 2.84 and 1 at 2.86 Å) and 4 Cs (1 at 3.62, 2 at 3.77 and 1 at 3.82 Å)", "Li1": "3 As (1 at 2.63 and 2 at 2.64 Å), 2 Li at 2.68 Å, 1 Na at 2.86 Å and 4 Cs (1 at 3.43, 1 at 3.87 and 2 at 3.89 Å)", "Li2": "3 As (1 at 2.57 and 2 at 2.66 Å), 3 Li (1 at 2.66 and 2 at 2.68 Å) and 4 Cs (1 at 3.53, 1 at 3.60 and 2 at 3.92 Å)", "Li3": "1 Li at 2.66 Å, 3 As (2 at 2.74 and 1 at 2.77 Å), 2 Na at 2.84 Å and 4 Cs (1 at 3.75 and 3 at 3.77 Å)", "As1": "5 Li (1 at 2.63, 2 at 2.66 and 2 at 2.74 Å), 1 Na at 2.85 Å and 4 Cs (2 at 3.77, 1 at 3.94 and 1 at 3.96 Å)", "As2": "4 Li (1 at 2.57, 2 at 2.64 and 1 at 2.77 Å), 2 Na at 2.81 Å and 3 Cs (1 at 3.83 and 2 at 4.00 Å)"}, "lowest_mixture_of_other_formulas": [{"formula": "CsLi2As", "space_group": "Pmmn", "share_of_atoms": 0.667, "formation_energy_eV_per_atom": -0.72, "structure_is_by_analogy": true}, {"formula": "Na3As", "space_group": "P6_3/mmc", "share_of_atoms": 0.167, "formation_energy_eV_per_atom": -0.544, "structure_is_from": "the Materials Project"}, {"formula": "Cs2LiAs", "space_group": "Cmcm", "share_of_atoms": 0.167, "formation_energy_eV_per_atom": -0.603, "structure_is_from": "Alexandria"}], "energy_above_that_mixture_meV_per_atom": 28}, "notes_on_the_results": {"notes": ["Through its 3 As, Na shares edges with 3 Li, and corners with 2 Na (Na–As–Na 110°) and 7 Li. Through its 3 As, Li1 shares edges with 1 Na and 2 Li, and corners with 3 Na and 6 Li (Li–As–Li 108 to 122°). Through its 3 As, Li2 shares edges with 3 Li, and corners with 4 Na and 5 Li (Li–As–Li 115 to 161°). Through its 3 As, Li3 shares edges with 2 Na and 1 Li, and corners with 9 Li (Li–As–Li 108 to 161°). That count leaves out Cs.", "No moments survive from a start with parallel spins.", "The band gap is direct, at Γ.", "At its size, the gap in r²SCAN+rVV10 is typically 20 to 40% too narrow, by our tests, and can be under half the real one."], "on_the_method": {"known_error": "On compounds with a large volume per atom in our tests, it missed measured formation enthalpies by 0.06 eV per atom and volumes by 1.7% on average. Its competing phases and elements may have used any of our builds. Put on one zero, their energies agreed within 0.13 meV per atom in nine of ten, but about one magnetic run in fifty ended in another state."}}, "run_times": {"relaxation_and_ground_state": ["The learned potential PET-MAD, first guess at the structure, which DFT may not use (8 atoms): 17 s on 4 vCPUs (Intel Xeon).", "r²SCAN+rVV10 single point, 2 runs (8 atoms): 19 s (180 k-points) and 21 s (48 k-points, spin-polarised) on 4 vCPUs (Intel Xeon).", "r²SCAN+rVV10 relaxation (8 atoms, 90 k-points, 5 steps): 15 s on 16 vCPUs (Intel Xeon).", "r²SCAN+rVV10 single point with band energies (8 atoms, 120 k-points, bands at 171 k-points): 11 s on 16 vCPUs (Intel Xeon).", "r²SCAN+rVV10 single point with band energies (8 atoms, 120 k-points, bands at 17 k-points): 25 s on 4 vCPUs (Intel Xeon).", "Together these used 12 vCPU-minutes."]}}